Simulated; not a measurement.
{"material": "amorphous SiO₂/largely crystalline HfO₂ with an oxide layer of 50% C and 50% Ca", "family": "dipole layers between amorphous silica and largely crystalline hafnia", "design": {"dopant": "C", "codopant": "Ca", "share": 50}, "added_cations_1e14_per_cm2": {"C": 3.63, "Ca": 3.63}, "method": "Learned potentials made this structure. NEP89 quenched the two films, and PET-MAD relaxed them, and then, with every mass set to 25 u, melted the middle of the stack at 5000 K, held it at 3200 K for 4.5 ps, cooled it to 1400 K in 9 ps and then to 100 K, and relaxed it. r²SCAN at 500 eV (PAW, Γ point, dipole correction) then relaxed it for up to 12 steps, towards 0.12 eV/Å. Atoms tagged 0 stayed where the potentials put them, and those tagged 2 moved as one body. The undoped stacks' and crystalline oxides' values were calculated beforehand in the DFT code, with the same PAW files. A threshold shift is the vacuum step of a blank, which is the same stack with a layer of HfO₂, less this stack's. In trials with C alone, no chain of bonds joined the silica to the hafnia in 12 of 16 cells. The shift of such a cell is that of two separate faces with the oxide between them, and not of a bonded gate stack. About half of the carbon was free CO₂.", "check_against_measurements": "This method missed its check: for six elements, differences between mean shifts were 0.32 V off, where 0.25 was allowed and predicting no change gives 0.44. That supports a large change's direction, and not its size. The other quantities are unchecked. No measured shift was compared for C. No measured shift was compared for Ca.", "limits": "There is no silicon channel, gate metal or fixed charge, and the layer was put at the interface by hand. The potentials have no explicit long-range electrostatics. PET-MAD's energies favour large dipoles more than r²SCAN's do, so it probably exaggerates differences between layers. The slab's free faces can set its gap. The melt's height is fixed by an assumed volume for each oxide, which the added thickness mostly repeats.", "note": "This is one small glass. Its step scatters from glass to glass by 0.6 to 1.2 V, depending on the layer, so only the mean of many is a prediction. A state's shares are as the DFT code divides it among the atoms, and another division would give other shares.", "zero_of_the_shifts": "The blank only adds HfO₂ to HfO₂, which should shift nothing, yet its vacuum step lies 0.26 ± 0.05 V from that of the stack with no layer, for an unknown cause. So the zero of these shifts is unsure by about that much, and those from the blank were mostly more negative than the measured ones.", "threshold_shift_of_all_cells_V": {"mean": -0.777, "standard_error": 0.092, "cells": 124, "mean_from_the_stack_with_no_layer": -0.517}, "r2SCAN": {"vacuum_step_hafnia_less_silica_eV": -1.772, "slab_gap_eV": 3.904, "highest_filled_state_shares": {"O": 0.94, "Si": 0.04, "Hf": 0.0, "C": 0.0, "Ca": 0.02}, "lowest_empty_state_shares": {"O": 0.4, "Si": 0.0, "Hf": 0.59, "C": 0.0, "Ca": 0.0}, "threshold_shift_V": 0.228, "largest_force_left_eV_per_angstrom": 0.858, "dopants": {"C": {"effective_coordination_number": 2.64, "oxygen_bond_angstrom": 1.251, "share_of_its_oxygens_on_Si": 0.0, "share_of_its_oxygens_on_Hf": 0.45}, "Ca": {"effective_coordination_number": 5.28, "oxygen_bond_angstrom": 2.384, "share_of_its_oxygens_on_Si": 0.16, "share_of_its_oxygens_on_Hf": 0.53}}, "Si_O_Si_bridges": 48, "oxygens_on_one_Si": 1, "O_O_bonds": 0}, "structure_from_the_learned_potentials": {"cell_angstrom": [10.5, 10.5, 30.0], "elements": "O Si Si Si O O O Si O O O O O O O Si O O Si Si O O Si O O Si O O Si O Si O Si O Si O O O Si O O O O O Si Si O O O Si O O O O Si O O Si O O O O O Si O Si O Si Si Si O O O O O Hf O Hf O O Hf Hf Hf Hf Hf O O O Hf O O O O Hf O Hf O O O O O O O O O O O O O Hf O Hf Hf O Hf Hf O O O O Hf Hf O O O Hf O O Hf O Hf Hf Hf O O O Hf O O O O Hf O O C O C O O Ca O O Ca Ca O C O O O O O Ca O C", "tags": "11101010011010101100010010001110100001111110111101101010100001010011101011112111111121212122222122121222122212212221111121112221112222112212212111111111111111111111", "positions_angstrom": [[0.565, 7.74, 13.172], [6.357, 9.673, 10.601], [1.85, 7.176, 12.307], [6.634, 8.382, 7.699], [5.479, 2.062, 13.013], [3.826, 2.789, 9.014], [7.799, 10.124, 11.17], [9.465, 2.589, 8.467], [0.504, 2.255, 8.003], [8.511, 6.657, 13.446], [1.471, 7.48, 10.728], [0.215, 10.23, 7.96], [5.536, 8.625, 11.539], [9.564, 5.928, 6.279], [5.465, 0.566, 10.666], [0.152, 10.073, 6.325], [0.81, 2.935, 11.901], [6.992, 3.002, 11.131], [8.408, 1.641, 6.03], [4.251, 2.934, 7.474], [5.741, 6.997, 7.701], [3.883, 10.376, 12.62], [5.97, 5.375, 7.622], [7.142, 5.053, 6.558], [7.334, 5.505, 11.433], [5.689, 0.572, 6.292], [8.088, 7.968, 7.156], [10.138, 7.206, 8.59], [0.186, 1.73, 11.07], [1.818, 5.533, 12.55], [6.402, 4.457, 10.629], [8.391, 1.663, 7.665], [3.536, 3.5, 10.424], [6.766, 9.087, 9.141], [2.854, 0.858, 6.338], [1.548, 0.157, 5.666], [4.211, 0.313, 5.622], [1.295, 0.95, 10.17], [0.02, 6.949, 10.13], [8.25, 8.461, 16.181], [4.797, 4.429, 11.023], [8.877, 9.222, 13.335], [2.198, 4.312, 10.462], [4.683, 4.481, 7.175], [9.482, 7.803, 12.769], [4.543, 8.871, 12.869], [5.37, 8.91, 14.215], [9.497, 2.266, 10.062], [3.076, 2.492, 6.413], [7.016, 2.591, 12.721], [0.036, 5.357, 10.316], [6.43, 4.784, 9.058], [9.419, 7.653, 11.141], [9.149, 4.119, 8.07], [8.343, 5.196, 12.705], [2.651, 0.53, 7.948], [3.281, 7.791, 12.75], [9.586, 7.378, 7.056], [9.504, 0.503, 5.631], [8.792, 3.213, 5.631], [6.974, 1.133, 5.441], [3.506, 2.273, 11.518], [6.045, 9.573, 6.786], [4.579, 1.128, 11.916], [5.433, 1.809, 7.328], [8.686, 4.574, 6.576], [10.127, 0.59, 12.049], [8.671, 0.06, 12.434], [0.814, 4.561, 11.544], [1.196, 0.878, 8.582], [7.922, 1.319, 13.163], [10.424, 8.464, 6.159], [8.373, 3.074, 20.81], [9.888, 5.481, 19.271], [1.435, 2.556, 20.915], [8.328, 6.771, 18.905], [10.145, 1.258, 22.744], [3.09, 3.709, 20.458], [4.932, 7.936, 20.95], [4.606, 5.059, 20.444], [5.038, 1.286, 18.94], [6.521, 4.173, 16.808], [10.06, 9.209, 20.487], [6.724, 9.443, 20.325], [6.645, 5.037, 24.132], [1.63, 5.063, 20.321], [4.896, 8.989, 24.497], [3.306, 3.039, 18.472], [4.896, 7.621, 23.026], [2.532, 9.955, 16.551], [3.14, 3.786, 22.546], [6.644, 6.505, 22.738], [10.148, 3.786, 22.549], [10.144, 5.035, 24.135], [3.142, 1.257, 22.741], [3.365, 4.47, 17.043], [4.892, 3.74, 24.497], [1.397, 8.986, 24.498], [6.608, 8.01, 18.822], [10.144, 6.505, 22.742], [3.273, 0.116, 18.558], [1.397, 3.739, 24.509], [1.394, 0.928, 24.559], [8.394, 0.932, 24.558], [6.58, 0.226, 18.701], [8.391, 6.184, 24.556], [6.652, 3.784, 22.549], [4.896, 0.93, 24.551], [4.911, 2.506, 20.783], [4.895, 2.371, 23.025], [6.652, 9.034, 22.543], [10.286, 3.749, 20.334], [1.394, 7.62, 23.023], [1.393, 6.182, 24.556], [8.395, 7.622, 23.024], [1.234, 6.668, 19.177], [6.201, 3.134, 18.513], [4.824, 4.118, 15.638], [10.102, 7.114, 15.844], [1.367, 7.818, 20.922], [10.145, 10.282, 24.129], [3.06, 9.227, 20.389], [1.267, 10.218, 20.076], [4.928, 5.559, 17.675], [3.146, 6.506, 22.742], [6.647, 10.286, 24.128], [10.147, 9.035, 22.542], [8.514, 10.373, 20.453], [6.54, 3.841, 20.441], [8.403, 7.804, 20.836], [1.394, 2.373, 23.033], [8.397, 2.375, 23.03], [3.144, 10.282, 24.128], [8.4, 3.74, 24.507], [4.806, 10.399, 20.482], [6.967, 5.659, 19.874], [3.144, 5.035, 24.133], [6.648, 1.257, 22.738], [2.486, 2.033, 14.45], [4.896, 6.182, 24.559], [8.398, 8.989, 24.499], [5.072, 6.695, 19.372], [3.144, 9.034, 22.541], [3.168, 7.651, 19.055], [3.412, 10.472, 17.199], [1.814, 5.632, 17.544], [1.866, 2.654, 15.319], [8.521, 0.938, 16.082], [4.515, 0.554, 16.839], [10.343, 4.261, 16.931], [10.116, 7.995, 18.776], [6.623, 2.105, 15.945], [6.386, 10.188, 15.685], [1.114, 1.133, 18.233], [9.834, 4.693, 12.515], [9.173, 7.786, 15.985], [8.432, 3.202, 16.355], [2.076, 4.009, 15.398], [1.066, 2.212, 16.198], [7.468, 3.977, 13.502], [7.838, 5.668, 17.252], [3.682, 3.797, 13.607], [10.398, 2.868, 18.649], [7.919, 2.01, 16.117]]}, "structure_after_r2SCAN": {"cell_angstrom": [10.5, 10.5, 30.0], "elements": "O Si Si Si O O O Si O O O O O O O Si O O Si Si O O Si O O Si O O Si O Si O Si O Si O O O Si O O O O O Si Si O O O Si O O O O Si O O Si O O O O O Si O Si O Si Si Si O O O O O Hf O Hf O O Hf Hf Hf Hf Hf O O O Hf O O O O Hf O Hf O O O O O O O O O O O O O Hf O Hf Hf O Hf Hf O O O O Hf Hf O O O Hf O O Hf O Hf Hf Hf O O O Hf O O O O Hf O O C O C O O Ca O O Ca Ca O C O O O O O Ca O C", "tags": "11101010011010101100010010001110100001111110111101101010100001010011101011112111111121212122222122121222122212212221111121112221112222112212212111111111111111111111", "positions_angstrom": [[0.43, 7.628, 13.222], [6.251, 9.606, 10.591], [1.691, 7.068, 12.323], [6.634, 8.382, 7.699], [5.53, 1.83, 12.966], [3.826, 2.789, 9.014], [7.614, 10.104, 11.284], [9.465, 2.589, 8.467], [0.504, 2.255, 8.003], [8.387, 6.605, 13.433], [1.346, 7.394, 10.753], [0.215, 10.23, 7.96], [5.394, 8.55, 11.495], [9.564, 5.928, 6.279], [5.322, 0.47, 10.562], [0.152, 10.073, 6.325], [0.672, 2.834, 11.991], [6.905, 2.986, 11.112], [8.408, 1.641, 6.03], [4.251, 2.934, 7.474], [5.741, 6.997, 7.701], [3.821, 10.312, 12.625], [5.97, 5.375, 7.622], [7.142, 5.053, 6.558], [7.173, 5.498, 11.456], [5.689, 0.572, 6.292], [8.088, 7.968, 7.156], [10.138, 7.206, 8.59], [0.114, 1.631, 11.062], [1.612, 5.423, 12.563], [6.292, 4.435, 10.616], [8.391, 1.663, 7.665], [3.471, 3.45, 10.437], [6.766, 9.087, 9.141], [2.854, 0.858, 6.338], [1.548, 0.157, 5.666], [4.211, 0.313, 5.622], [1.296, 0.963, 10.17], [-0.089, 6.891, 10.133], [7.304, 7.61, 16.002], [4.692, 4.424, 10.941], [8.795, 9.18, 13.361], [2.052, 4.131, 10.507], [4.683, 4.481, 7.175], [9.365, 7.761, 12.784], [4.383, 8.747, 12.814], [5.093, 8.605, 14.204], [9.474, 2.255, 10.063], [3.076, 2.492, 6.413], [6.979, 2.54, 12.692], [-0.07, 5.292, 10.275], [6.43, 4.784, 9.058], [9.309, 7.586, 11.153], [9.149, 4.119, 8.07], [8.188, 5.148, 12.69], [2.651, 0.53, 7.948], [3.11, 7.713, 12.685], [9.586, 7.378, 7.056], [9.504, 0.503, 5.631], [8.792, 3.213, 5.631], [6.974, 1.133, 5.441], [3.483, 2.199, 11.539], [6.045, 9.573, 6.786], [4.569, 1.026, 11.884], [5.433, 1.809, 7.328], [8.686, 4.574, 6.576], [10.064, 0.394, 11.91], [8.602, 0.019, 12.464], [0.646, 4.486, 11.517], [1.196, 0.878, 8.582], [8.056, 1.404, 13.137], [10.424, 8.464, 6.159], [6.957, 2.294, 20.699], [8.482, 4.666, 19.133], [0.021, 1.786, 20.863], [6.918, 5.981, 18.799], [8.714, 0.492, 22.654], [1.647, 2.929, 20.369], [3.571, 7.167, 20.853], [3.162, 4.299, 20.333], [3.54, 0.542, 18.9], [5.181, 3.391, 16.799], [8.601, 8.414, 20.404], [5.246, 8.64, 20.232], [5.214, 4.271, 24.042], [0.181, 4.279, 20.265], [3.466, 8.223, 24.407], [2.034, 2.266, 18.407], [3.466, 6.855, 22.936], [0.933, 9.41, 16.451], [1.71, 3.02, 22.457], [5.214, 5.739, 22.648], [8.718, 3.02, 22.46], [8.714, 4.269, 24.045], [1.712, 0.491, 22.651], [2.045, 3.649, 16.977], [3.462, 2.974, 24.407], [-0.033, 8.22, 24.408], [5.195, 7.244, 18.675], [8.713, 5.739, 22.652], [1.746, -0.607, 18.494], [-0.034, 2.973, 24.419], [-0.036, 0.162, 24.469], [6.964, 0.166, 24.468], [5.071, -0.574, 18.59], [6.961, 5.418, 24.466], [5.221, 3.018, 22.459], [3.465, 0.164, 24.461], [3.486, 1.744, 20.727], [3.465, 1.605, 22.936], [5.222, 8.268, 22.453], [8.889, 2.91, 20.189], [-0.036, 6.854, 22.934], [-0.037, 5.416, 24.466], [6.965, 6.856, 22.934], [-0.185, 5.865, 19.102], [4.826, 2.336, 18.481], [3.551, 3.223, 15.609], [8.898, 5.907, 15.984], [-0.064, 7.048, 20.826], [8.714, 9.516, 24.04], [1.549, 8.499, 20.272], [-0.248, 9.438, 19.93], [3.588, 4.772, 17.584], [1.716, 5.74, 22.652], [5.217, 9.52, 24.038], [8.716, 8.269, 22.452], [7.049, 9.574, 20.312], [5.121, 3.084, 20.366], [6.967, 7.009, 20.744], [-0.036, 1.607, 22.943], [6.966, 1.609, 22.941], [1.714, 9.516, 24.038], [6.97, 2.974, 24.418], [3.324, 9.633, 20.395], [5.546, 4.891, 19.784], [1.713, 4.269, 24.043], [5.218, 0.491, 22.649], [1.183, 1.169, 14.434], [3.466, 5.416, 24.469], [6.968, 8.223, 24.41], [3.638, 5.929, 19.272], [1.714, 8.268, 22.452], [1.743, 6.915, 18.974], [1.861, 9.806, 17.147], [0.536, 4.82, 17.543], [0.451, 1.812, 15.191], [7.377, 0.188, 16.615], [3.015, -0.218, 16.788], [9.082, 3.487, 16.778], [8.698, 7.208, 18.68], [5.424, 1.146, 16.1], [5.242, 9.319, 16.281], [-0.917, 0.057, 17.672], [9.655, 4.602, 12.445], [8.081, 6.742, 15.944], [7.115, 2.452, 16.408], [0.752, 3.143, 15.394], [-0.568, 1.418, 15.832], [7.347, 3.933, 13.509], [6.423, 4.942, 17.147], [2.466, 2.878, 13.633], [9.147, 2.042, 18.513], [6.69, 1.206, 16.366]]}, "run_times": ["melt and quench of 2 cells with the learned potential PET-MAD, 64 runs (164 atoms): 2,156 to 4,932 s each on 4 vCPUs (AMD EPYC, Intel Xeon).", "r²SCAN relaxation, 125 runs (164 atoms): 141 to 1,114 s each on 16 vCPUs (AMD EPYC, Intel Xeon).", "HSE06 single point, 4 runs (164 atoms): 451 to 696 s each on 16 vCPUs (AMD EPYC)."]}